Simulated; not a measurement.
{"formula": "CaMoO4", "space_group": "I4_1/a", "property": "the elastic constants, and the bulk, shear and Young's moduli", "method": {"name": "small strains, starting from the crystal as relaxed in PBE", "program": "our DFT code", "run_in": "PBE", "as_run": ["Our DFT code strained the relaxed crystal, in PBE."], "in_general": "The cell is strained slightly along each independent direction, its atoms are relaxed, and the elastic constants are read from the stresses, in the ground state's own method and magnetic order. The moduli are Hill's means for a dense polycrystal at 0 K. They say how a perfect crystal gives at first, and nothing of when it yields or breaks. Our DFT code, VASP or ABINIT gives the forces and stresses, and our own scripts fit the constants to them. Outside our DFT code they also relax the atoms, and they correct VASP's stress for its cutoff."}, "notes": ["Our DFT code strained the relaxed crystal, in PBE."], "structure": {"origin_choice": 2, "cell": {"a": 5.282, "c": 11.583}, "sites": [["Ca", "4a", 0, 0.25, 0.125], ["Mo", "4b", 0, 0.25, 0.625], ["O", "16f", 0.1462, 0.0064, 0.7087]], "relaxed_in": "PBE", "starting_structure": "a measured one from the Crystallography Open Database"}, "values": {"bulk_modulus_in_GPa": 73, "shear_modulus_in_GPa": 34, "Young's_modulus_in_GPa": 88}, "notes_on_the_results": {"notes": ["Elastic constants in GPa (atoms relaxed under strains of about 1%, x along a and y in the plane of a and b): C₁₁ = 129, C₁₂ = 51.9, C₁₃ = 46.0, C₃₃ = 110, C₄₄ = 30.1, C₆₆ = 36.9, C₁₆ = −9.2.", "A polycrystal, by Hill's mean: bulk modulus 72.6 GPa, shear modulus 33.8 GPa, Young's modulus 87.8 GPa, Poisson's ratio 0.30."]}, "run_times": {"this_calculation": ["Our DFT code, PBE relaxation in a fixed cell for the elastic constants, 4 runs (12 atoms, 128 k-points): from 7 s to 35 s (both of those: 5 steps) on 16 vCPUs (Intel Xeon), summing to 66 s.", "Our DFT code, PBE relaxation in a fixed cell for the elastic constants (12 atoms, 128 k-points, 3 steps): 9 s on 4 vCPUs (Intel Xeon).", "Together these used 18 vCPU-minutes."]}}